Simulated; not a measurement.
{"formula": "AuTeO4", "space_group": "C2/m", "property": "relaxed structure and formation energy", "method": {"name": "r²SCAN", "program": "dft", "known_error": "On oxides and halides in our tests, it missed measured formation enthalpies by 0.07 eV per atom and volumes by 1% on average. Its competing phases and elements may have used any of our builds. Put on one zero, their energies agreed within 0.13 meV per atom in nine of ten, but about one magnetic run in fifty ended in another state."}, "notes": ["The values with spin–orbit coupling rest on a further run, with no atom moved. All the others leave it out.", "The hull is built from a list of measured and predicted phases of these elements, in the same method. Most of those were relaxed by a learned potential and then loosely by DFT, which in a few left the potential's cell as it was.", "In our tests the cohesive energies of 22 transition metals missed by 0.4 eV per atom on average, and a compound carries its elements' errors in proportion.", "A label such as Au1 counts that element's sites, in the structure's order.", "The formation energy is relative to fcc Au, trigonal Te and O₂ molecules."], "caution": "Some of these results are doubtful; see the notes after them.", "values": {"formation_energy_eV_per_atom": -0.601, "energy_above_hull_meV_per_atom": 61, "cohesive_energy_eV_per_atom": 3.44, "band_gap_eV": 0.72, "gap_is_direct": false, "least_direct_gap_eV": 0.78, "density_g_per_cm3": 8.36, "volume_Å3_per_atom": 12.86, "magnetic_order": "none", "formation_energy_with_spin_orbit_eV_per_atom": -0.591, "band_gap_with_spin_orbit_eV": 0.65, "least_direct_gap_with_spin_orbit_eV": 0.7, "dimensions_of_bonding": 3, "is_polar": false, "nearest_neighbours_Å": {"Te–O": 1.88, "Au–O": 1.97}, "neighbours": {"Au1": "2 O at 2.09 Å (180° apart) [4 more O at 2.96 Å]", "Au2": "4 O at 1.97 Å [AuO₄ square]", "Te": "6 O (2 at 1.88, 2 at 1.95 and 2 at 2.03 Å) [TeO₆ octahedron]", "O1": "2 Te at 2.03 Å and 1 Au at 2.09 Å", "O2": "2 Te at 1.95 Å (135° apart)", "O3": "1 Te at 1.88 Å and 1 Au at 1.97 Å (Te–O–Au 129°)"}, "shortest_distances_of_other_pairs_Å": {"Au–Au": 3.61}, "lowest_mixture_of_other_formulas": [{"formula": "TeO3", "space_group": "R-3c", "share_of_atoms": 0.667, "formation_energy_eV_per_atom": -0.932, "structure_is_from": "the Materials Project"}, {"formula": "Au2O3", "space_group": "Fdd2", "share_of_atoms": 0.278, "formation_energy_eV_per_atom": -0.144, "structure_is_from": "the Materials Project"}, {"formula": "Au", "share_of_atoms": 0.056}], "energy_above_that_mixture_meV_per_atom": 61}, "structure": {"cell": {"a": 7.222, "b": 11.765, "c": 4.743, "beta": 130.03}, "sites": [["Au", "2a", 0, 0, 0], ["Au", "2b", 0, 0.5, 0], ["Te", "4f", 0.25, 0.25, 0.5], ["O", "4g", 0, 0.1772, 0], ["O", "4h", 0, 0.3129, 0.5], ["O", "8j", 0.2467, 0.1169, 0.7145]], "relaxed_in": "r²SCAN", "before_relaxation": {"source": "a guess, made by putting other elements into another crystal's structure, and relaxing or resizing it with learned potentials", "space_group": "P2_1/c", "cell": {"a": 4.979, "b": 11.465, "c": 7.445, "beta": 131.57}, "sites": [["Au", "2a", 0, 0, 0], ["Au", "2c", 0, 0, 0.5], ["Te", "4e", 0.2121, 0.2497, 0.3137], ["O", "4e", 0.0619, 0.0905, 0.7983], ["O", "4e", 0.2, 0.1829, 0.556], ["O", "4e", 0.2922, 0.6986, 0.4389], ["O", "4e", 0.3557, 0.1016, 0.2842]]}}, "notes_on_the_results": {"notes": ["DFT reaches this structure both by itself and after a learned potential has taken the relaxation's first steps. No distortion of lower symmetry was looked for, except any that an order of spins or orbitals brings, so the crystal may be unstable against one.", "The crystal's relaxation began in space group P2_1/c with 24 atoms in the primitive cell, and ended within 0.03 Å of the higher symmetry of space group C2/m.", "Through its 2 O, Au1 shares corners with 4 Te. Through its 4 O, Au2 shares corners with 4 Te. Through its 6 O, Te shares corners with 4 Au and 4 Te (Te–O–Te 130 to 135°).", "Another structure of this formula, one built by analogy with a form of CuTeO₄, in space group P2_1/c, lies 26 meV per atom above the crystal.", "No moments survive from a start with parallel spins.", "The band gap is indirect, from a point near k = (0.35, 0, −0.19) to a point near k = (0.1, 0, −0.1). At their nearest, the two edges' k-points lie 0.21 Å⁻¹ apart. The least direct gap lies at a point near k = (0.21, 0, −0.17). Here k is in the reciprocal axes of the conventional cell.", "In our tests on compounds of Rh, Ir, Pd, Pt or Au with oxygen or a halogen, so narrow a gap in r²SCAN was typically 45 to 65% narrower than HSE06's, which may itself be too wide."]}, "run_times": {"relaxation_and_ground_state": ["The learned potential PET-MAD, first guess at the structure, which DFT may not use (24 atoms): 18 s on 4 vCPUs (AMD EPYC).", "r²SCAN single point, 5 runs: from 8 s (12 atoms, 90 k-points) to 32 s (24 atoms, 30 k-points, spin-polarised) on 4 vCPUs (Intel Xeon), summing to 83 s.", "r²SCAN single point, 3 runs (24 atoms): from 11 s (36 k-points, spin-polarised) to 13 s (128 k-points) on 16 vCPUs (AMD EPYC), summing to 37 s.", "r²SCAN relaxation, 7 runs: from 6 s (12 atoms, 120 k-points, 2 steps) to 2.2 min (24 atoms, 120 k-points, spin-polarised, 18 steps) on 16 vCPUs (AMD EPYC), summing to 5.8 min.", "r²SCAN single point with band energies (12 atoms, 147 k-points, bands at 223 k-points): 11 s on 16 vCPUs (AMD EPYC).", "r²SCAN single point with band energies (12 atoms, 147 k-points, bands at 42 k-points): 12 s on 4 vCPUs (Intel Xeon).", "r²SCAN+SOC single point with band energies (12 atoms, 90 k-points, bands at 14 k-points): 10 s on 16 vCPUs (AMD EPYC).", "Together these used 1.9 vCPU-hours."]}}